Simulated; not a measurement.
{"formula": "CaZn2As2", "space_group": "P-3m1", "property": "Bader charges", "method": {"name": "r²SCAN, with Bader's analysis of the density", "program": "our DFT code", "known_error": "In our tests on over 100 crystals, our DFT code's and VASP's mean charges of an element differed by 0.01 e in the median, and by about 0.3 e at most, in perchlorates, where our DFT code's match a calculation with all the electrons."}, "notes": ["A Bader charge is not an oxidation state: in a salt it's usually smaller, and in an alloy it also counts how the atoms share the space.", "Our own script averages the atoms' charges, and gives any maximum of the density on a bond between two like atoms of a non-metal or metalloid to those atoms."], "structure": {"cell": {"a": 4.146, "c": 6.988}, "sites": [["Ca", "1a", 0, 0, 0], ["Zn", "2d", "1/3", "2/3", 0.3692], ["As", "2d", "1/3", "2/3", 0.7404]], "relaxed_in": "r²SCAN", "starting_structure": "a measured one from the Crystallography Open Database"}, "values": {"mean_charges_e": {"Ca": 1.45, "Zn": 0.57, "As": -1.29}, "mean_basin_volumes_Å3": {"Ca": 13.9, "Zn": 15.1, "As": 30.0}}, "ground_state": {"method": "r²SCAN", "program": "our DFT code", "energy_above_hull_meV_per_atom": 0, "magnetic_order": "none"}, "notes_on_the_results": {"notes": ["The remaining notes are on the crystal's structure and ground state.", "At its size, the gap in r²SCAN is typically 20 to 40% too narrow, by our tests, and can be under half the real one."]}, "run_times": {"this_property": ["Our DFT code, r²SCAN single point with Bader charges (5 atoms, 450 k-points): 13 s on 4 vCPUs (AMD EPYC)."]}}